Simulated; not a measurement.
{"formula": "MgRuIrO6", "space_group": "P-31c", "property": "Mössbauer parameters", "of": {"nucleus": "193Ir"}, "method": {"name": "r²SCAN", "program": "dft", "known_error": "These runs use the DFT code's usual PAW data, as the ground state did."}, "notes": ["The hyperfine field rests on the calculated magnetic order, leaves out its orbital and dipolar parts, which can be as large, and isn't given as a value. It has hardly been tested at this nucleus, and may be several times off.", "Spin–orbit coupling is left out, which can move the gradients at and beside Ir. In our tests it moved some heavy elements' by next to nothing, and Bi's in Bi₂Se₃ by over half.", "The gradients are those of the magnetic state, whose order, uneven filling of the orbitals or slight distortion can give a site a gradient or an asymmetry that the structure's symmetry forbids.", "The gradient at Ir depends on how its open d shell is filled, which spin–orbit coupling, left out here, can change. In our tests on four salts of Fe with nearly degenerate d orbitals, the splittings were mostly 1.6 to 3 times too large.", "The remaining notes are on the crystal's structure and ground state.", "Without a U, r²SCAN can turn an insulating oxide or halide with moments into a metal.", "The magnetic orders were compared without spin–orbit coupling, which is strong on Ru and Ir, and can change which is lowest.", "r²SCAN can give a metal moments that are too large, or that the real one lacks, and can choose the wrong order."], "values": {"sites": {"Ir": {"isomer_shift_mm_per_s": -0.13, "quadrupole_splitting_mm_per_s": 2.95, "Vzz_1e21_V_per_m2": 19.1, "asymmetry": 0, "Vzz_axis": "along c", "contact_hyperfine_field_T": null}}}, "structure": {"cell": {"a": 4.981, "c": 8.495}, "sites": [["Mg", "2c", "1/3", "2/3", 0.25], ["Ru", "2b", 0, 0, 0], ["Ir", "2d", "2/3", "1/3", 0.25], ["O", "12i", 0.0098, 0.3357, 0.6234]], "relaxed_in": "r²SCAN", "starting_structure": "a calculated one from the Alexandria database"}, "ground_state": {"method": "r²SCAN", "program": "dft", "energy_above_hull_meV_per_atom": 89, "magnetic_order": "ferrimagnetic"}, "notes_on_the_results": {"notes": ["The parameters are for atoms at rest. Velocities are for the γ ray of 73 keV. The splitting has the sign of eQVzz, for the ground level's tabulated quadrupole moment Q of +751 mb (Stone, IAEA, INDC(NDS)-0833, 2021).", "At Ir the calculation gives a contact hyperfine field of +44.9 T, counted as positive along the crystal's net spin moment.", "By Löwdin's projections in the DFT code, Ir's d orbitals hold 6.82 electrons, and dxy + dx²−y² − (dxz + dyz)/2 − dz² is +0.18, with z along the axis of Vzz. These counts move charge from anions to cations, so they compare only between sites with like neighbours, and to about 0.03 electron. A positive imbalance makes Vzz more positive, but uneven p orbitals, which aren't counted, often outweigh it.", "The isomer shift is against Ir metal, from the density at the nucleus by a straight line that is fitted to the measured shifts of 7 sites. So few sites make the known error itself unsure, and five of them are complex ions, which we calculated in salts of our own choice."]}, "run_times": {"this_property": ["r²SCAN single point with electric field gradients (18 atoms, 1,296 k-points, spin-polarised): 67 s on 16 vCPUs (Intel Xeon).", "r²SCAN single point with electric field gradients on a coarser k-mesh as a check (18 atoms, 600 k-points, spin-polarised): 65 s on 4 vCPUs (Intel Xeon).", "r²SCAN single point (18 atoms, 600 k-points, spin-polarised): 36 s on 16 vCPUs (AMD EPYC).", "Together these used 32 vCPU-minutes."]}}